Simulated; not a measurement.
{"formula": "Mn3NiAl4", "space_group": "Pmmm", "property": "Bader charges", "method": {"name": "r²SCAN, with Bader's analysis of the density", "program": "our DFT code", "known_error": "In our tests on over 100 crystals, our DFT code's and VASP's mean charges of an element differed by 0.01 e in the median, and by about 0.3 e at most, in perchlorates, where our DFT code's match a calculation with all the electrons."}, "notes": ["Sites are numbered by element in the order of the structure's list, and are given only where an element's atoms differ by 0.05 e or more.", "A Bader charge is not an oxidation state: in a salt it's usually smaller, and in an alloy it also counts how the atoms share the space.", "Our own script averages the atoms' charges, and gives any maximum of the density on a bond between two like atoms of a non-metal or metalloid to those atoms.", "Electrons between the atoms, as in an electride, count as an atom's unless the density has a maximum there.", "The remaining notes are on the crystal's structure and ground state.", "r²SCAN can give a metal moments that are too large, or that the real one lacks, and can choose the wrong order.", "r²SCAN's large moments on Mn made several metals' volumes over 5% too large in our tests."], "values": {"mean_charges_e": {"Mn": -0.74, "Ni": -1.56, "Al": 0.94}, "charges_of_unlike_sites_e": {"Mn1": -0.66, "Mn2": -0.78, "Al1": 0.83, "Al2": 0.98, "Al3": 0.98}, "mean_basin_volumes_Å3": {"Mn": 16.1, "Ni": 17.8, "Al": 9.9}}, "structure": {"cell": {"a": 3.333, "b": 3.968, "c": 7.968}, "sites": [["Mn", "1a", 0, 0, 0], ["Mn", "2r", 0, 0.5, 0.2504], ["Ni", "1c", 0, 0, 0.5], ["Al", "1f", 0.5, 0.5, 0], ["Al", "1h", 0.5, 0.5, 0.5], ["Al", "2s", 0.5, 0, 0.2572]], "relaxed_in": "r²SCAN", "starting_structure": "a calculated one from the Alexandria database"}, "ground_state": {"method": "r²SCAN", "program": "our DFT code", "energy_above_hull_meV_per_atom": 43, "magnetic_order": "antiferromagnetic"}, "notes_on_the_results": {"notes": ["The remaining notes are on the crystal's structure and ground state.", "Another structure of this formula, one built by analogy with a form of Fe₃NiAl₄, in space group P4/mmm, lies 38 meV per atom below the crystal."]}, "run_times": {"this_property": ["Our DFT code, r²SCAN single point with Bader charges (16 atoms, 450 k-points, spin-polarised): 51 s on 16 vCPUs (Intel Xeon)."]}}